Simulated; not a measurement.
{"material": "amorphous InGaZnO₄", "defect": "Pt in place of In", "method": "These results are calculated by density functional theory, in the hybrid HSE06 unless a key names another functional. The film is modelled by 6 periodic cells, with no surface, which were chosen from 8 for a low energy and a wide gap. First the learned potential PET-MAD-S 1.6 quenched them from the melt at about 60 K/ps, with springs to keep hot anions from pairing. r²SCAN then aged each by keeping whichever of over 100 local disturbances lowered it, and r²SCAN+rVV10 relaxed it to zero stress. Plain r²SCAN then relaxed its atoms once more. Each site is a random In atom of a cell. The film only relaxes about the defect, and isn't melted or annealed with it, so an impurity that was there during growth may be bonded otherwise. Our plane-wave PAW DFT code relaxed each charge at fixed volume and spin, first in r²SCAN (500 eV) from distorted starts and from the neighbouring charges' structures, and then in HSE06 (450 eV) from the best of those, at the k-point (¼, ¼, ¼), with Γ too for the band edges. Spin–orbit coupling and zero-point motion are left out. Charged cells have Kumagai and Oba's correction, and vertical levels that of Gake et al., both in our own code, with the film's dielectric constants from perturbation theory in r²SCAN, at Γ in one to three of its cells.", "known_error": "In our tests, mostly on vacancies, H and main-group guests in oxides and nitrides, a site's thermodynamic level in HSE06 moved by 0.05 eV in VASP at the same structures (root mean square), by 0.2 in a cell four times as large, and by 0.2 with 60% more starts, which moved a mean of six sites by 0.1. Most hardly moved, and a few by 1 eV or more. Those starts moved HSE06's vertical levels by 0.4 eV, and formation energies in both HSE06 and r²SCAN by 0.2, apart from two sites in Si₃N₄. Where we compared them, HSE06's gaps of such cells lay from about 1.5 eV under measured ones (SiO₂ and AlN) to about 1 over (Nb₂O₅), so whether a level near an edge is in a real film's gap isn't settled.", "check_against_measurements": "In HSE06, eleven vertical levels in amorphous oxides were 0.9 eV from measured absorption, photoemission and detrapping energies (root mean square), which misses our bar of 0.6, though an absorption also has the attraction that these leave out. The error in a change was 1.2 eV, against 2.1 for predicting none. HSE06's thermodynamic levels in two silicate glasses failed against redox potentials in melts: under 80% of pairs were in order, and changes were worse than predicting none. A melt compensates each charge and these cells don't, and the errors follow the defect's charge, by about 1 eV for each unit.", "definitions": "A level is the Fermi level at which two relaxed charges are equal in energy, whatever barrier lies between them. A vertical level keeps the atoms of its first charge, and has no attraction between electron and hole. Each method's edges are its own highest filled and lowest empty levels of the same cell with nothing added. They can be tail states, and they and the film's own traps can lie on the miscoordinated atoms that a fast quench leaves. U is the level at which a charge gains an electron less that at which it loses one. It is given only at sites where every carrier is on or beside the defect, and the spin on the Pt changes in both steps with no bond between anions made or broken, so its mean needn't be the difference of the mean levels. A carrier counts as spread if under about half of it lies in a sphere of 15 atoms' volume. So small a cell can't hold a shallow, hydrogen-like state. A state with no unpaired electron is spin-restricted. Each method has its own state of each charge, which is the lowest that it found, except that one with a spread carrier has to be 0.7 eV lower to count, and one with a carrier trapped elsewhere 0.5 eV. Charges that weren't tried can be lower, as the film itself can trap further carriers. A bond is any contact within 0.45 Å of the covalent radii's sum that no third atom bridges at over 80°. Formation energies have the Fermi level at the method's own valence edge, and exchange atoms with fcc Pt and tetragonal In. They leave out what the glass itself gained, where undoing the defect shows a gain. If the Pt held all the change, its formal valence would be the charge plus 3. An atom's spin or share is that in its Voronoi cell.", "charges_tried": ["+1", "0", "−1", "−2", "−3"], "site": "4 of 6", "place_angstrom": [7.14, 10.53, 5.3], "bonds_of_the_In_that_was_there_in_r2scan": "O at 2.06, O at 2.12, O at 2.20, O at 2.20, O at 2.35, O at 2.37 Å", "the_host_cells_atoms_by_number_of_bonds_in_r2scan": {"Ga": {"4": 9, "5": 5, "6": 1}, "In": {"5": 5, "6": 10}, "O": {"3": 24, "4": 36}, "Zn": {"4": 11, "5": 4}}, "structure_before_relaxing_made_from_the_r2scan_host": {"lattice_angstrom": [[10.903, -0.011, -0.027], [-0.012, 10.698, -0.102], [-0.027, -0.1, 10.955]], "positions_angstrom": {"Ga1": [5.69, 5.49, 4.15], "Ga2": [9.83, 1.01, 4.79], "Ga3": [9.52, 4.23, 11.1], "Ga4": [4.11, -0.54, 3.29], "Ga5": [3.78, 9.61, 0.17], "Ga6": [2.34, 6.7, 9.95], "Ga7": [9.78, 8.36, 5.24], "Ga8": [8.16, 7.44, -0.08], "Ga9": [10.02, 4.22, 5.88], "Ga10": [1.46, 1.82, 6.13], "Ga11": [1.55, 4.39, 7.52], "Ga12": [-0.01, 6.71, 0.47], "Ga13": [7.14, 2.9, 5.71], "Ga14": [5.01, 8.21, 5.47], "Ga15": [5.27, 1.11, 8.09], "In16": [8.59, 1.51, 8.51], "In17": [2.72, 9.09, 8.07], "In18": [6.26, 4.55, 12.26], "In19": [7.21, 10.22, 10.59], "In20": [3.75, 6.66, 1.92], "In21": [1.58, 0.93, 1.96], "In22": [9.68, 1.56, 0.81], "In23": [7.26, 4.57, 8.95], "In24": [11.16, 9.44, 10.3], "In25": [0.88, 8.36, 2.6], "In26": [9.12, 5.59, 3.28], "In27": [4.13, 5.8, 7.1], "In28": [4.2, 4.17, -1.23], "In29": [3.87, 2.98, 3.33], "O30": [9.85, 7.59, 10.16], "O31": [3.21, 2.49, 10.66], "O32": [10.76, 5.06, 7.33], "O33": [8.02, 0.63, 1.49], "O34": [9.54, 3.87, 1.92], "O35": [7.96, 1.67, 4.49], "O36": [6.08, 3.6, 10.45], "O37": [9.01, 0.54, 6.68], "O38": [3.69, 0.23, 8.37], "O39": [5.23, 7.38, 3.78], "O40": [9.3, 10.7, 9.89], "O41": [10.69, 9.85, 1.39], "O42": [1.63, 2.57, 7.81], "O43": [3.7, 7.79, 6.78], "O44": [4.45, 4.93, 2.85], "O45": [3.91, 9.66, 4.97], "O46": [2.21, 10.51, 0.02], "O47": [7.72, 8.63, 1.25], "O48": [5.56, 3.63, 4.93], "O49": [2.52, 4.99, 6.0], "O50": [9.61, 8.48, 7.1], "O51": [2.04, 9.99, 3.12], "O52": [8.32, 4.37, 5.25], "O53": [5.74, 2.71, 2.07], "O54": [2.07, 6.73, 3.03], "O55": [0.3, 5.04, -0.19], "O56": [-0.04, 4.95, 4.36], "O57": [3.71, 8.11, 9.82], "O58": [3.05, 5.4, 11.16], "O59": [10.59, 1.43, 3.07], "O60": [8.25, 6.23, 7.98], "O61": [0.65, 8.06, 4.85], "O62": [8.11, 5.48, 10.88], "O63": [6.79, 0.59, 8.94], "O64": [1.24, 7.59, 8.7], "O65": [5.65, 6.68, 0.85], "O66": [0.68, 2.01, 0.3], "O67": [3.73, 1.06, 2.41], "O68": [1.96, 3.17, 2.44], "O69": [5.79, 6.15, 5.9], "O70": [6.55, 8.85, 6.33], "O71": [7.79, 3.18, 7.49], "O72": [5.41, 5.67, 8.77], "O73": [10.7, 2.55, 5.58], "O74": [2.7, 5.26, 8.66], "O75": [1.02, 10.36, 8.58], "O76": [4.71, 2.93, 8.02], "O77": [8.9, 2.84, 10.13], "O78": [7.13, 5.43, 2.98], "O79": [0.73, 0.15, 5.84], "O80": [7.06, 8.27, 9.62], "O81": [9.15, 9.87, 4.26], "O82": [2.93, 2.13, 5.09], "O83": [6.08, 10.27, 3.39], "O84": [8.66, 7.05, 4.75], "O85": [10.09, 7.01, 2.05], "O86": [5.94, 1.32, 6.31], "O87": [4.17, 8.82, 1.79], "O88": [1.47, 7.77, 0.44], "O89": [5.23, 10.69, 0.02], "Zn90": [7.69, 8.19, 7.76], "Zn91": [10.29, 6.86, 8.16], "Zn92": [1.55, 6.1, 4.72], "Zn93": [0.2, 3.35, 3.21], "Zn94": [1.78, 3.77, 0.58], "Zn95": [10.51, 10.23, 7.29], "Zn96": [5.43, 7.18, 9.97], "Zn97": [4.33, 2.7, 6.2], "Zn98": [8.96, 9.74, 2.29], "Zn99": [1.98, 9.57, 5.04], "Zn100": [7.74, 6.07, 6.13], "Zn101": [6.83, 1.35, 2.84], "Zn102": [2.18, 1.23, 9.48], "Zn103": [4.72, 1.74, 0.7], "Zn104": [6.16, 8.3, 2.34], "Pt105": [7.14, 10.53, 5.3]}}, "gap_in_hse06_ev": 2.78, "gap_in_r2scan_ev": 1.63, "levels": [{"charges": "+1/0", "above_valence_edge_in_hse06_ev": 2.53, "below_conduction_edge_in_hse06_ev": 0.25, "above_valence_edge_in_r2scan_ev": 1.75}, {"charges": "0/−1", "above_valence_edge_in_hse06_ev": 2.64, "below_conduction_edge_in_hse06_ev": 0.15, "above_valence_edge_in_r2scan_ev": 1.99}, {"charges": "−1/−2", "above_valence_edge_in_hse06_ev": 3.92, "below_conduction_edge_in_hse06_ev": -1.14, "above_valence_edge_in_r2scan_ev": 2.81, "notes_on_hse06": ["Here it lies above the conduction edge, so charge −2 is at best metastable."]}, {"charges": "−2/−3", "above_valence_edge_in_hse06_ev": 2.67, "below_conduction_edge_in_hse06_ev": 0.11, "above_valence_edge_in_r2scan_ev": 1.77, "notes_on_hse06": ["Here neither charge is the lowest anywhere in the gap."]}, {"charges": "−1/−3", "above_valence_edge_in_hse06_ev": 3.3, "below_conduction_edge_in_hse06_ev": -0.51, "above_valence_edge_in_r2scan_ev": 2.29, "notes_on_hse06": ["Here it lies above the conduction edge, so charge −3 is at best metastable."]}], "vertical_levels": [{"from_charge": "0", "to_charge": "+1", "above_valence_edge_in_hse06_ev": 0.78, "below_conduction_edge_in_hse06_ev": 2.0}, {"from_charge": "−1", "to_charge": "0", "above_valence_edge_in_hse06_ev": 1.14, "below_conduction_edge_in_hse06_ev": 1.64}, {"from_charge": "−2", "to_charge": "−1", "above_valence_edge_in_hse06_ev": 1.8, "below_conduction_edge_in_hse06_ev": 0.98}, {"from_charge": "−3", "to_charge": "−2", "above_valence_edge_in_hse06_ev": 1.53, "below_conduction_edge_in_hse06_ev": 1.26}], "u_by_charge_in_hse06_ev": {"0": 0.11, "−1": 1.29, "−2": -1.25}, "states_in_hse06": [{"charge": "+1", "unpaired_electrons": 0, "carriers": "on or beside the defect", "lowest_of_the_charges_tried_at_fermi_levels": "below 2.53 eV", "formation_energy_in_r2scan_ev": 2.59, "correction_included_in_hse06_ev": 0.17, "bonds_of_the_added_Pt": "O at 1.97, O at 1.99, O at 2.02, O at 2.05, O at 2.09, O at 2.11 Å", "unpaired_electrons_tried_in_either_method": [0, 2, 4], "starts": {"HSE06": 1, "r²SCAN": 11}, "largest_force_ev_per_angstrom": 0.022, "relaxed_positions_of_atoms_that_moved_over_0.15_angstrom": {"Ga14": [5.07, 8.41, 5.47], "O43": [3.88, 7.9, 6.85], "O69": [5.85, 6.02, 5.95], "O70": [6.65, 9.02, 6.26], "O83": [6.14, 10.4, 3.68], "O86": [6.05, 1.18, 6.29], "Zn104": [6.17, 8.06, 2.31], "Pt105": [7.33, 10.67, 5.31]}}, {"charge": "0", "unpaired_electrons": 1, "carriers": "on or beside the defect", "lowest_of_the_charges_tried_at_fermi_levels": "above 2.53 eV and below 2.64 eV", "formation_energy_in_r2scan_ev": 4.34, "bonds_of_the_added_Pt": "O at 2.00, O at 2.02, O at 2.03, O at 2.15, O at 2.42, O at 2.44 Å", "atoms_with_most_spin": [{"atom": "Pt105", "spin": 0.63}, {"atom": "O83", "spin": 0.18, "from_the_added_atom_angstrom": 2.4, "bonds": "Ga at 1.95, Zn at 1.98, Zn at 2.13, Pt at 2.42 Å"}, {"atom": "O37", "spin": 0.13, "from_the_added_atom_angstrom": 2.4, "bonds": "Zn at 1.93, Ga at 2.06, In at 2.08, Pt at 2.44 Å"}], "other_minima": [{"uncorrected_energy_over_this_in_hse06_ev": 0.2, "unpaired_electrons": 1}], "unpaired_electrons_tried_in_either_method": [1, 3], "starts": {"HSE06": 2, "r²SCAN": 13}, "largest_force_ev_per_angstrom": 0.015, "relaxed_positions_of_atoms_that_moved_over_0.15_angstrom": {"Ga14": [5.04, 8.36, 5.44], "O37": [9.17, 0.71, 6.76], "O64": [1.3, 7.46, 8.62], "O73": [10.79, 2.61, 5.47], "O76": [4.73, 2.77, 8.03], "O86": [5.98, 1.15, 6.31], "Pt105": [7.27, 10.62, 5.33]}}, {"charge": "−1", "unpaired_electrons": 0, "carriers": "on or beside the defect", "lowest_of_the_charges_tried_at_fermi_levels": "above 2.64 eV", "formation_energy_in_r2scan_ev": 6.33, "correction_included_in_hse06_ev": 0.08, "bonds_of_the_added_Pt": "O at 2.01, O at 2.04, O at 2.07, O at 2.09 Å", "other_minima": [{"uncorrected_energy_over_this_in_hse06_ev": 0.36, "unpaired_electrons": 0}, {"uncorrected_energy_over_this_in_hse06_ev": 1.03, "unpaired_electrons": 2}], "unpaired_electrons_tried_in_either_method": [0, 2], "starts": {"HSE06": 3, "r²SCAN": 15}, "largest_force_ev_per_angstrom": 0.032, "relaxed_positions_of_atoms_that_moved_over_0.15_angstrom": {"Ga1": [5.75, 5.86, 4.05], "Ga2": [9.92, 1.06, 4.99], "Ga4": [3.93, -0.52, 3.2], "Ga6": [2.41, 6.52, 9.92], "Ga8": [8.25, 7.49, 0.11], "Ga13": [7.25, 3.01, 5.7], "Ga14": [5.12, 8.82, 5.61], "Ga15": [5.27, 0.67, 8.3], "In17": [2.67, 8.87, 8.13], "In19": [7.18, 10.23, 10.84], "In20": [3.64, 6.58, 1.82], "In22": [9.55, 1.7, 0.99], "In24": [11.02, 9.57, 10.47], "In27": [4.26, 5.89, 6.95], "In28": [4.32, 3.84, -1.57], "O33": [7.89, 0.77, 1.72], "O35": [8.01, 1.48, 4.84], "O37": [9.59, 1.03, 7.0], "O38": [3.64, -0.05, 8.62], "O39": [5.4, 7.65, 4.07], "O40": [9.25, 10.79, 10.15], "O41": [10.54, 9.76, 1.53], "O43": [3.97, 7.91, 6.82], "O44": [4.39, 5.07, 3.11], "O45": [3.71, 9.78, 4.91], "O47": [7.7, 8.7, 1.4], "O48": [5.71, 2.71, 4.73], "O49": [2.54, 5.15, 5.98], "O53": [5.59, 2.79, 1.99], "O63": [6.87, 0.47, 9.11], "O64": [1.36, 7.27, 8.57], "O67": [3.56, 1.14, 2.41], "O69": [5.91, 5.42, 5.81], "O70": [6.85, 8.57, 6.34], "O71": [7.6, 3.11, 7.51], "O72": [5.49, 5.64, 8.64], "O73": [10.93, 2.7, 5.37], "O74": [2.92, 5.12, 8.59], "O75": [1.03, 10.15, 8.69], "O76": [4.79, 2.41, 7.86], "O80": [7.09, 8.24, 9.78], "O81": [9.15, 9.92, 4.51], "O83": [5.77, 10.36, 3.12], "O85": [10.0, 6.93, 1.87], "O86": [5.65, 0.11, 6.52], "O87": [4.04, 8.72, 1.78], "Zn90": [7.81, 8.23, 7.98], "Zn97": [4.6, 1.73, 6.0], "Zn98": [8.85, 9.94, 2.51], "Zn99": [1.85, 9.56, 4.96], "Zn101": [6.57, 1.43, 3.16], "Zn102": [2.19, 1.08, 9.52], "Zn103": [4.59, 1.66, 0.76], "Zn104": [6.05, 8.54, 2.44], "Pt105": [7.4, 10.37, 5.57]}}, {"charge": "−2", "unpaired_electrons": 1, "carriers": "on or beside the defect", "formation_energy_in_r2scan_ev": 9.14, "correction_included_in_hse06_ev": 0.36, "bonds_of_the_added_Pt": "O at 2.05, O at 2.12, O at 2.33, Ga at 2.59 Å", "atoms_with_most_spin": [{"atom": "Pt105", "spin": 0.68}, {"atom": "O83", "spin": 0.17, "from_the_added_atom_angstrom": 2.3, "bonds": "Ga at 2.01, Zn at 2.02, Zn at 2.03, Pt at 2.33 Å"}], "other_minima": [{"uncorrected_energy_over_this_in_hse06_ev": 0.08, "unpaired_electrons": 1}, {"uncorrected_energy_over_this_in_hse06_ev": 0.74, "unpaired_electrons": 3, "carriers": "some away from the defect"}], "unpaired_electrons_tried_in_either_method": [1, 3], "starts": {"HSE06": 3, "r²SCAN": 19}, "largest_force_ev_per_angstrom": 0.016, "relaxed_positions_of_atoms_that_moved_over_0.15_angstrom": {"Ga1": [5.76, 5.74, 4.02], "Ga2": [9.62, 1.25, 4.85], "Ga3": [9.58, 4.14, 10.99], "Ga4": [4.03, -0.54, 3.11], "Ga5": [3.78, 9.66, -0.09], "Ga7": [9.52, 8.55, 5.27], "Ga8": [8.13, 7.4, 0.06], "Ga9": [10.28, 4.22, 5.83], "Ga10": [1.59, 1.73, 6.3], "Ga11": [1.8, 4.44, 7.48], "Ga13": [7.15, 3.31, 5.54], "Ga14": [5.06, 8.7, 5.66], "Ga15": [5.2, 0.5, 8.41], "In17": [2.44, 9.04, 7.99], "In18": [6.4, 4.48, 12.08], "In19": [7.26, 10.21, 10.75], "In22": [9.69, 1.51, 1.1], "In23": [7.45, 4.51, 8.83], "In24": [11.02, 9.46, 10.54], "In27": [4.46, 6.06, 6.97], "In28": [4.38, 3.79, -1.67], "In29": [3.91, 3.02, 3.47], "O32": [11.0, 5.08, 7.24], "O33": [7.88, 0.75, 1.64], "O34": [9.52, 3.66, 1.76], "O35": [8.14, 2.19, 4.38], "O36": [6.18, 3.47, 10.28], "O37": [9.37, 0.75, 6.75], "O38": [3.62, -0.22, 8.99], "O39": [5.42, 7.53, 4.04], "O40": [9.24, 10.88, 10.12], "O41": [10.45, 9.84, 1.54], "O42": [1.74, 2.64, 7.89], "O43": [3.54, 7.91, 6.65], "O44": [4.24, 5.09, 3.23], "O45": [3.8, 9.64, 4.73], "O46": [2.17, 10.51, 0.21], "O48": [5.61, 2.58, 4.74], "O49": [2.8, 5.03, 6.0], "O52": [8.58, 4.61, 5.35], "O53": [5.66, 2.88, 2.02], "O54": [2.15, 6.97, 3.12], "O56": [0.09, 4.96, 4.25], "O57": [3.72, 7.95, 9.83], "O58": [2.9, 5.45, 11.26], "O60": [8.4, 6.19, 7.99], "O61": [0.33, 8.37, 4.71], "O63": [6.93, 0.24, 8.91], "O64": [1.22, 7.4, 8.66], "O65": [5.61, 6.49, 0.87], "O69": [6.0, 5.1, 5.73], "O70": [6.17, 7.64, 6.79], "O71": [7.5, 3.03, 7.34], "O72": [5.53, 5.5, 8.67], "O73": [10.93, 2.51, 5.56], "O74": [2.96, 5.21, 8.65], "O75": [0.87, 10.27, 8.87], "O76": [4.73, 2.21, 7.9], "O77": [8.97, 3.15, 9.62], "O78": [7.17, 5.25, 2.95], "O79": [1.42, -0.1, 6.5], "O80": [7.01, 8.19, 9.78], "O81": [8.9, 10.12, 4.37], "O84": [8.49, 7.21, 4.66], "O86": [5.38, -0.16, 6.63], "O87": [4.22, 8.82, 1.64], "Zn90": [7.65, 8.19, 7.94], "Zn92": [1.96, 5.76, 4.49], "Zn96": [5.41, 6.98, 9.97], "Zn97": [4.58, 1.57, 6.02], "Zn98": [8.72, 9.86, 2.46], "Zn100": [7.61, 6.28, 6.15], "Zn101": [6.7, 1.54, 3.14], "Zn102": [2.0, 1.17, 9.75], "Zn104": [6.12, 8.49, 2.5], "Pt105": [7.05, 10.34, 5.38]}}, {"charge": "−3", "unpaired_electrons": 0, "carriers": "on or beside the defect", "formation_energy_in_r2scan_ev": 10.91, "correction_included_in_hse06_ev": 0.81, "bonds_of_the_added_Pt": "O at 2.02, O at 2.03, Zn at 2.54, In at 2.60 Å", "other_minima": [{"uncorrected_energy_over_this_in_hse06_ev": 0.41, "unpaired_electrons": 0}], "unpaired_electrons_tried_in_either_method": [0, 2], "starts": {"HSE06": 2, "r²SCAN": 16}, "largest_force_ev_per_angstrom": 0.043, "relaxed_positions_of_atoms_that_moved_over_0.15_angstrom": {"Ga1": [5.79, 5.81, 4.02], "Ga2": [9.72, 1.11, 4.74], "Ga4": [4.09, -0.52, 3.11], "Ga5": [3.69, 9.53, 0.05], "Ga6": [2.36, 6.56, 9.87], "Ga9": [10.19, 4.11, 5.83], "Ga10": [1.62, 1.73, 6.28], "Ga11": [1.77, 4.46, 7.39], "Ga13": [7.16, 3.16, 5.61], "Ga14": [5.1, 8.77, 5.69], "Ga15": [5.14, 0.64, 8.5], "In16": [8.41, 1.46, 8.63], "In17": [2.48, 9.04, 8.05], "In19": [7.17, 10.22, 10.86], "In20": [3.67, 6.58, 1.8], "In24": [11.0, 9.44, 10.52], "In27": [4.42, 6.1, 6.87], "In28": [4.33, 3.79, -1.76], "In29": [3.94, 3.02, 3.48], "O32": [10.93, 5.01, 7.22], "O33": [8.01, 0.72, 1.68], "O35": [8.1, 1.91, 4.52], "O36": [6.07, 3.68, 10.28], "O37": [9.42, 0.68, 6.72], "O38": [3.58, -0.15, 9.03], "O39": [5.38, 7.6, 4.06], "O40": [9.19, 10.75, 10.08], "O41": [10.59, 9.79, 1.54], "O43": [3.51, 8.0, 6.56], "O44": [4.47, 5.02, 3.01], "O45": [3.96, 9.98, 4.86], "O46": [2.13, 10.45, 0.27], "O48": [5.63, 2.48, 4.77], "O49": [2.72, 5.18, 5.94], "O52": [8.5, 4.48, 5.28], "O57": [3.69, 7.96, 9.78], "O63": [6.61, 0.9, 9.52], "O64": [1.25, 7.37, 8.61], "O69": [5.96, 5.1, 5.7], "O70": [6.2, 7.65, 6.7], "O72": [5.48, 5.58, 8.58], "O73": [10.92, 2.43, 5.52], "O74": [2.94, 5.2, 8.58], "O75": [0.88, 10.27, 8.89], "O76": [4.69, 2.25, 7.74], "O79": [1.45, -0.11, 6.51], "O81": [9.53, 9.95, 4.24], "O83": [5.96, 10.27, 3.13], "O86": [5.53, -0.31, 6.88], "O87": [4.06, 8.7, 1.75], "O89": [5.17, 10.56, 0.23], "Zn90": [7.66, 8.44, 7.81], "Zn95": [10.63, 10.16, 7.37], "Zn96": [5.43, 7.04, 9.89], "Zn97": [4.58, 1.27, 5.88], "Zn98": [8.85, 9.81, 2.44], "Zn99": [2.09, 9.42, 5.04], "Zn100": [7.64, 6.24, 6.16], "Zn101": [6.72, 1.39, 3.17], "Zn102": [2.03, 1.11, 9.8], "Zn104": [6.07, 8.44, 2.39], "Pt105": [7.5, 10.67, 6.6]}}]}